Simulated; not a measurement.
{"formula": "Ti6MoIn5", "space_group": "C2/m", "property": "plasma frequency and Fermi velocity", "method": {"name": "r²SCAN", "program": "The DFT code and BoltzTraP2 26.3.1", "known_error": "In our tests on 28 metals, its plasma frequencies missed the measured ones by 13% in the median and were mostly too high, most of all in the magnets Fe and FeSn, at 1.7 and 2.6 times the measured."}, "notes": ["BoltzTraP2 interpolated the bands from 2585 irreducible k-points. The sums over the Fermi surface are at 300 K, without spin–orbit coupling. The plasma frequency is Drude's, unscreened. All electrons are taken to have one mean free path λ, which isn't calculated. Correlations that make electrons heavier are left out.", "These are the figures of the magnetic order that is given, and can change much with that order.", "The remaining notes are on the crystal's structure and ground state.", "r²SCAN can give a metal moments that are too large, or that the real one lacks, and can choose the wrong order."], "caution": "The crystal's structure or ground state is in some doubt; see the notes after the results.", "values": {"plasma_frequency_eV": 1.64, "rms_fermi_velocity_1e5_m_per_s": 1.78, "resistivity_times_mean_free_path_1e-16_ohm_m2": 35.8, "lowest_plasma_frequency_eV": 1.33, "highest_plasma_frequency_eV": 1.82, "resistivity_times_mean_free_path_along_best_axis_1e-16_ohm_m2": 31.7, "resistivity_times_mean_free_path_along_worst_axis_1e-16_ohm_m2": 47.3}, "structure": {"cell": {"a": 14.502, "b": 6.026, "c": 5.112, "beta": 92.24}, "sites": [["Ti", "4g", 0, 0.2367, 0], ["Ti", "8j", 0.1583, 0.2388, 0.6552], ["Mo", "2c", 0, 0, 0.5], ["In", "2d", 0, 0.5, 0.5], ["In", "4i", 0.1672, 0, 0.172], ["In", "4i", 0.331, 0, 0.8409]], "relaxed_in": "r²SCAN", "starting_structure": "a calculated one from the Alexandria database"}, "ground_state": {"method": "r²SCAN", "program": "dft", "energy_above_hull_meV_per_atom": 60, "magnetic_order": "antiferromagnetic", "kind_of_order_is_decided_in_this_method": false}, "notes_on_the_results": {"notes": ["The plasma frequency is 1.82 eV at 19° from c, 1.72 along b and 1.33 at 19° from the normal to the bc plane, with a root mean square of 1.64. On their own k-mesh, these sums have 0.61 states per eV and atom at the Fermi level.", "The resistivity times λ is 31.7 × 10⁻¹⁶ Ω m² along b, 32.2 at 15° from c and 47.3 at 15° from the normal to the bc plane, with a harmonic mean of 35.8.", "The remaining notes are on the crystal's structure and ground state.", "The magnetic order is undecided, since the lowest states are too close to rank with confidence."]}, "run_times": {"this_property": ["r²SCAN single point with band energies, 15 runs (24 atoms, 192 k-points, spin-polarised): from 39 s (bands at 53 k-points) to 8.1 min (bands at 494 k-points) on 16 vCPUs, summing to 66 min.", "BoltzTraP2, band interpolation and Boltzmann transport, 5 runs (24 atoms, 26 bands): from 3 s (53 irreducible k-points) to 43 s (2,585 irreducible k-points) on 4 vCPUs (AMD EPYC), summing to 60 s.", "Together these used 18 vCPU-hours."]}}